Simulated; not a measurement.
{"formula": "GeAt4O12", "space_group": "P-1", "property": "point defect", "of": {"defect": "Sb on Ge's site"}, "method": {"name": "r²SCAN supercell at one k-point, searched from several starting structures in PBEsol, relaxed in VASP, given its energies by single points in our DFT code, corrected for its size, and set against HSE06's band edges", "program": "VASP 6.6.1 for the supercells' structures, with our DFT code for their energies, our DFT code for the band edges and the permittivity, and pydefect 0.10.1 for the correction", "known_error": "Twenty donors' levels were 0.15 eV from measured ones on average, but the seven deeper than 0.1 eV were 0.4 off and the worst 1.4; formation energies were 0.5 eV off for Schottky and Frenkel pairs, nearly all in halides, and a like calculation of neutral oxygen vacancies was 0.8 eV off. All those tests but the oxygen vacancies' had VASP's energies for the supercells, and not our DFT code's. The cells weren't relaxed again in our DFT code, which would usually change the energies only slightly."}, "notes": ["Charges from +1 to −1 were calculated, in a supercell of 68 atoms whose images lie 10.1 Å apart. There, at one mean-value k-point, away from Γ, VASP relaxed eleven defect structures with PBEsol, and then, with r²SCAN, the best at each charge that the defect held. A relaxation stops, often at its first step in the second functional, once it is predicted to gain under 4 meV more in the first or 8 meV in the second, and that gain is counted. One that runs out of steps may have up to 50 meV left. The size correction (after Kumagai and Oba) uses a static permittivity of 14 to 34 by axis.", "The remaining notes are on the crystal's structure and ground state.", "Nearly all the compounds of At from which the hull is built are copies of like elements' compounds, so a missing competing phase is likelier than usual.", "Spin–orbit coupling, left out unless a result names it, is strong in At. In our r²SCAN tests it raised four astatides' formation energies by 0.2 eV per At atom, lowered KAtF₄'s by as much, and narrowed the astatides' gaps by up to 0.9 eV.", "The gap in r²SCAN is typically 20 to 30% too narrow, by our tests.", "With spin–orbit coupling a gap in r²SCAN is usually too narrow, so it needn't be nearer the real one than the gap without."], "caution": "Some of these results are doubtful; see the notes after them.", "structure": {"cell": {"a": 5.065, "b": 6.019, "c": 8.132, "alpha": 88.39, "beta": 87.1, "gamma": 89.83}, "sites": [["Ge", "1a", 0, 0, 0], ["At", "2i", 0.0113, 0.7181, 0.3345], ["At", "2i", 0.4894, 0.7794, 0.728], ["O", "2i", 0.1593, 0.2391, 0.8773], ["O", "2i", 0.1894, 0.0426, 0.1934], ["O", "2i", 0.179, 0.5712, 0.6087], ["O", "2i", 0.2694, 0.1092, 0.5484], ["O", "2i", 0.2723, 0.8001, 0.9319], ["O", "2i", 0.3437, 0.4954, 0.2167]], "relaxed_in": "r²SCAN", "starting_structure": "a guess, made by putting other elements into another crystal's structure, with its cell estimated from like compounds, by learned potentials and a fit to DFT's volumes"}, "values": {"host_band_gap_eV": 3.3, "stable_charges": [1], "further_charges_may_be_stable": true, "transition_levels": [], "formation_energy_with_fermi_level_at_valence_band_top_eV": {"+1": -2.21}, "formation_energy_with_fermi_level_in_mid_gap_eV": -0.55, "growth_for_these_energies": {"chemical_potentials_from_elements_at_0_K_eV": {"Sb": -3.8, "Ge": -4.53}, "in_equilibrium_with": ["the phases into which the crystal would decompose, in its place", "elemental At", "solid At₂O₅ (structure by analogy)", "solid GeO₂ from the Materials Project", "solid Sb₂O₅"]}}, "ground_state": {"method": "r²SCAN", "program": "our DFT code", "energy_above_hull_meV_per_atom": 58, "magnetic_order": "none"}, "notes_on_the_results": {"notes": ["Aligned by the mean electrostatic potential, HSE06's valence-band top lies 0.57 eV below r²SCAN's, and its conduction-band bottom 0.25 eV above r²SCAN's, whose gap is 2.48 eV with the supercell's settings. These values leave out spin–orbit coupling, which narrows the ground state's gap by 0.44 eV. Unless it is said below, a deep level stays put while those edges move, so its depth changes by that edge's shift.", "The formation energies and levels are from single points in our DFT code with r²SCAN, at the same k-point, on the structures that VASP relaxed: the perfect cell's and the defect's at charges of +1, 0 and −1, and also as the trapped electron distorts it. The elements' energies are our DFT code's too, as the chemical potentials are. The structures, the spins, the orbitals that decide which states count and the relaxation that follows a capture are VASP's. So are r²SCAN's own gap and band edges above.", "At a charge of +1, it has 6 O at 1.98 Å, where Ge had 6 O at 1.90 Å. At a charge of −1, it has 6 O at 1.94 to 2.01 Å, where Ge had 6 O at 1.90 Å, and one O atom has moved 1.0 Å away from the defect's site.", "By these energies the crystal can't form from O₂ at 1000 K and 1 bar (−1.10 eV for O), so, of the growths that its competing phases allow, the one that needs the least of that gas is taken, whether or not it is the best. These energies put the crystal 58 meV per atom above its competing phases of other formulas, so it is taken as level with them, which narrows the chemical potentials' range or fixes them.", "The following capture's numbers are only for information, and aren't settled, since the energy of one of its two charges isn't. At a charge of 0 the defect can capture a hole from the valence-band top, which frees 2.61 eV. The atoms then move, by 7.1 amu^½ Å in mass-weighted distance, and give 1.53 eV to phonons, so the emission peaks at 1.08 eV. Of that relaxation, 0.25 eV is the correction for the cell's size, mostly for the ions' polarisation beyond it. The motion and its forces are only those within the cell. By the forces that set off that motion, the phonons' mean energy is 41 meV, and so the Huang–Rhys factor is 37. That makes the band 0.59 eV wide at half its height in the cold, and 0.73 eV at 300 K. The two states' parabolas cross 0.19 eV up, which is the classical barrier to capture without light. Any error in HSE06's gap passes into these energies. This capture is at the level (+1/0), 2.61 eV above the valence-band top and 0.70 eV below the conduction-band bottom. That isn't among the levels above, since the state at a charge of 0 misses being stable by 0.08 eV where it comes nearest. In that state the electron traps itself. 44% of its orbital is on one At, with 24% in all on two O nearby. The At's 6 bonds to O, of 1.98 to 2.45 Å, lengthen by between 0.02 and 0.37 Å.", "At a charge of −1 the extra electrons spread widely from each of the search's usual starting structures that settled in PBEsol, whose conduction band lies too low. So four distorted starting structures were relaxed again at a k-point where that band lies 0.23 eV higher. The lowest structure that kept those electrons localised was relaxed in r²SCAN at the usual k-point, and kept them there too.", "At a charge of −1, but for the move of the conduction-band bottom to HSE06's, electrons are bound hardly more deeply than in the perfect crystal, if at all, and may lie on the host. So that charge isn't counted. Whether a charge more negative than +1 is stable isn't known, since that turns on an energy that this method can't give.", "These numbers aren't settled, and are only for information. With the Fermi level at the valence-band top, the formation energy came out at 0.40 eV at a charge of 0 and 2.86 eV at −1. Counted from the valence-band top, the runs put the level (+1/−1) at 2.53 eV.", "With the Fermi level less than 2.21 eV above the valence-band top its energy is below zero, so it would form until it had pushed the Fermi level back. No growth is in equilibrium with so unstable a crystal. Its own atoms' chemical potentials are on average 0.06 eV higher than those that are used, and one element's may be many times that, which would shift the formation energies, but not the levels.", "Only the nearest neighbours are listed, so longer bonds may be left out. HSE06 often makes so wide a gap too narrow, by a few tenths of an eV or, in the widest, by over 2 eV, so levels may lie further from one edge or both than is given, and one just inside the true gap may be missed. The edges' error also passes into the formation energies of charged states, and of those with a shallow or localised carrier."]}, "run_times": {"this_property": ["Our DFT code, r²SCAN single point, 6 runs: from 19 s (17 atoms, 40 k-points) to 99 s (68 atoms, 1 k-point) on 4 vCPUs (Intel Xeon), summing to 7.0 min.", "Our DFT code, HSE06 single point with band energies (17 atoms, 40 k-points, bands at 2 k-points): 2.3 min on 16 vCPUs (Intel Xeon).", "Our DFT code, r²SCAN single point with band energies (17 atoms, 80 k-points, bands at 4 k-points): 17 s on 16 vCPUs (Intel Xeon).", "Our DFT code, r²SCAN single point with band energies (17 atoms, 80 k-points, bands at 14 k-points): 80 s on 4 vCPUs (Intel Xeon).", "Our DFT code, r²SCAN DFPT Γ-point phonons, permittivity and Born charges with their ground state (17 atoms, 72 k-points, 384-point k-mesh for the field's response in a reduced basis): 45 min on 16 vCPUs (Intel Xeon).", "pydefect, finite-size charge corrections, 18 runs: 2 to 4 s each on 4 vCPUs, summing to 53 s.", "Its runs, timed or not, include those on the perfect crystal, and any on an element, but not those behind its hull of competing phases."]}}